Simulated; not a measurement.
{"series": "A molecule parts over two of the surface's atoms (the etchant: HX; the proton's relay: none; the surface: bare amorphous InGaZnO₄; the earlier steps: 1 × HX on one Ga; the atoms to which its halves are drawn: Ga and O)", "what_changes": "the halogen X", "about": "These values are gathered from the members' own records, and the series may have further members that aren't given here. A pair of members is compared in the methods that have both. The methods disagree on it if two put it in opposite orders, each by more than any stated margin, and it's otherwise too close to tell if one is within that margin. Signs are counted likewise. A percentage is null where the mean size is within the margin. Agreement between methods doesn't show that they're right.", "quantities": [{"quantity": "the adsorption energy, in eV", "methods_and_checks": ["Plane-wave PAW DFT on slabs in VASP 6.6.1, with no zero-point terms. A learned potential proposed the structures, r²SCAN+rVV10 converged them, and any other method is a single point on those. This sort of step hasn't been checked against measurements. Where 17 saddles from the same search were set against experiments, mostly for small molecules on silicon and metals, r²SCAN+rVV10's energy from the gas was off by 0.38 eV on average (70% of their mean size), and too low in 16. These checks, and any counts of repeated searches, are from calculations in our DFT code, another code. The quickest 26 of 28 steps that were searched afresh in both codes had the same sort of outcome, though in one a search found only a part of the path. Their r²SCAN+rVV10 barriers and other energies differed by a mean 0.018 eV (under 2%), and by at most 0.05 eV but for two reaction energies (0.13 and 0.28 eV), whose searches probably found different products. The other 2 weren't compared. RPBE has no dispersion term, so can put a state that dispersion binds, as it does a large adsorbed molecule, far too high. The methods' agreement is therefore also counted without it."], "members": [{"member": "F", "note": "Its own record lists a doubt. Its path starts with one bond already parted, for which no saddle was located. It's at Ga84, which its earlier steps chose, so other members may be at other sites of the glass. In its path's product the new halogen also bridges to a second cation, In63.", "r²SCAN+rVV10": -0.65, "HSE06-D3(BJ)": -0.61, "rev-vdW-DF2": -0.6, "RPBE": -0.36}, {"member": "Cl", "note": "Its own record lists a doubt. It's at Ga83, which its earlier steps chose, so other members may be at other sites of the glass.", "r²SCAN+rVV10": -0.8, "HSE06-D3(BJ)": -0.76, "rev-vdW-DF2": -0.68, "RPBE": -0.25}, {"member": "Br", "note": "Its own record lists a doubt. Its path starts after some of the surface's atoms have changed their bonds, whose barrier wasn't calculated. It's at Ga83, which its earlier steps chose, so other members may be at other sites of the glass.", "r²SCAN+rVV10": -0.9, "HSE06-D3(BJ)": -0.89, "rev-vdW-DF2": -0.8, "RPBE": -0.33}], "agreement": {"margin": 0.03, "all methods but RPBE": {"on_each_member's_sign": {"agree": 3, "disagree": 0}, "on_each_pair's_order": {"agree": 3, "disagree": 0}}, "all methods": {"on_each_member's_sign": {"agree": 3, "disagree": 0}, "on_each_pair's_order": {"agree": 1, "disagree": 1, "too_close_to_tell": 1}}, "HSE06-D3(BJ) against r²SCAN+rVV10": {"on_each_member's_sign": {"agree": 3, "disagree": 0}, "on_each_pair's_order": {"agree": 3, "disagree": 0}, "mean_difference": 0.03, "mean_absolute_difference_as_percent_of_the_mean_size": 3.8, "mean_absolute_difference_in_changes_between_members_as_percent_of_their_mean_size": 12.0}, "rev-vdW-DF2 against r²SCAN+rVV10": {"on_each_member's_sign": {"agree": 3, "disagree": 0}, "on_each_pair's_order": {"agree": 3, "disagree": 0}, "mean_difference": 0.09, "mean_absolute_difference_as_percent_of_the_mean_size": 11.5, "mean_absolute_difference_in_changes_between_members_as_percent_of_their_mean_size": 28.0}, "RPBE against r²SCAN+rVV10": {"on_each_member's_sign": {"agree": 3, "disagree": 0}, "on_each_pair's_order": {"agree": 1, "disagree": 1, "too_close_to_tell": 1}, "mean_difference": 0.47, "mean_absolute_difference_as_percent_of_the_mean_size": 60.0, "mean_absolute_difference_in_changes_between_members_as_percent_of_their_mean_size": 112.0}}}]}